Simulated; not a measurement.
{"formula": "CsAgHBr3", "space_group": "C2/m", "property": "refractive index and optical absorption", "method": {"name": "r²SCAN+rVV10 by independent particles, moved to HSE06's gap, without excitons, local fields, phonons or spin–orbit coupling", "program": "dft", "known_error": "In our tests on 54 crystals with direct gaps over 1.2 eV, it missed the refractive index measured below the gap by 3% on average, while Abbe numbers were about a quarter too high, and absorption near the edge was often only half the measured."}, "notes": ["The onsets share the error of HSE06's gap. In our tests on 80 compounds of Cu or Ag, HSE06 missed the measured gap by 0.35 eV on average, and was usually too narrow.", "The remaining notes are on the crystal's structure and ground state.", "r²SCAN+rVV10 puts Cu's and Ag's filled d levels too high, so such a compound's gap is typically 1 to 2 eV too narrow, and can close."], "values": {"refractive_index_at_long_wavelengths": 1.81, "electronic_permittivity": 3.28, "refractive_index_at_589_nm": 1.86, "refractive_index_at_589_nm_by_polarisation": {"along b": 1.84, "at 13° from a": 1.84, "at 13° from c": 1.9}, "birefringence_at_long_wavelengths": 0.065, "birefringence_at_589_nm": 0.06, "abbe_number": 23, "onset_of_direct_absorption_at_1_per_μm_eV": 3.75, "onset_above_band_gap_eV": 0.16, "onset_of_direct_absorption_at_10_per_μm_eV": 4.44, "direct_absorption_at_589_nm_per_μm": 0, "efficiency_of_an_ideal_solar_cell_0.5_μm_thick_by_direct_absorption_percent": 0.4}, "structure": {"cell": {"a": 12.724, "b": 7.788, "c": 8.416, "beta": 116.3}, "sites": [["Cs", "4i", 0.2129, 0, 0.6986], ["Ag", "4g", 0, 0.1962, 0], ["H", "4i", 0.3905, 0, 0.2433], ["Br", "4i", 0.2654, 0, 0.1941], ["Br", "8j", 0.0417, 0.2503, 0.3104]], "relaxed_in": "r²SCAN+rVV10", "starting_structure": "a calculated one from the Alexandria database"}, "ground_state": {"method": "r²SCAN+rVV10", "program": "dft", "energy_above_hull_meV_per_atom": 84, "magnetic_order": "none"}, "notes_on_the_results": {"notes": ["Every transition is moved up by 0.77 eV, which makes the least direct gap 3.70 eV, as in HSE06. The band gap in HSE06 is 3.59 eV, and without phonons nothing is absorbed between the two.", "The transition across r²SCAN+rVV10's least direct gap, at Γ, is allowed: its Kane energy 2|p|²/m is 1.45 eV, as a mean over polarisations. That is summed over the 2 transitions within about 0.03 eV of the lowest.", "Some polarisation reaches 1 per μm at 3.72 eV, and at 4.57 eV all of them do, a spread of 0.84 eV. The first polarisation lies along b and the last at 44° from c, 90° apart.", "Up to 11 eV, the mean ε₂, smoothed by 0.1 eV, has peaks of 0.97 at 4.7 eV, 3.8 at 6.4 eV, 3.1 at 8.0 eV and 3.0 at 10.2 eV."]}, "run_times": {"this_property": ["HSE06 single point with band energies (12 atoms, 3×3×3 k-mesh, bands at 4 k-points): 21 s on 16 vCPUs (Intel Xeon).", "r²SCAN+rVV10 single point with independent-particle optics (12 atoms, 48 k-points, 116 bands, k·p interpolation between the k-points): 43 s on 4 vCPUs (Intel Xeon).", "r²SCAN+rVV10 single point with independent-particle optics (12 atoms, 48 k-points, 1 k-point for the optics, 28 empty bands): 45 s on 4 vCPUs (Intel Xeon).", "Together these used 11 vCPU-minutes."]}}